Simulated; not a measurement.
{"formula": "CsMo3O9", "space_group": "C2/m", "property": "electric field gradients and quadrupole couplings", "method": {"name": "r²SCAN+U (U = 2.7 eV on Mo)", "program": "dft", "known_error": "In our tests on 74 crystals, none a known magnet or with a U, 83 quadrupole couplings lay typically 10% from the measured ones, but small ones can be far off, and in four salts with nearly degenerate d orbitals Fe's Mössbauer splittings were mostly 1.6 to 3 times too large."}, "notes": ["The gradients are for atoms at rest. Vzz is the tensor's principal value of largest size. A coupling is the size of eQVzz/h, for the isotope's tabulated quadrupole moment Q (Stone, IAEA, INDC(NDS)-0833, 2021). A site's number counts its element's sites in the structure's order.", "The gradients are those of the magnetic state, whose order, uneven filling of the orbitals or slight distortion can give a site a gradient or an asymmetry that the structure's symmetry forbids. Where it makes a site's atoms differ, the largest is given. An NQR line leaves out the hyperfine field of that order, which would split it.", "The remaining notes are on the crystal's structure and ground state.", "A real form can lie above another if it is made at high pressure or temperature. DFT can also misrank two forms, as r²SCAN puts rutile above anatase, and hcp Co above bcc.", "r²SCAN+U can choose the wrong magnetic order, or give one to a crystal that really has none."], "caution": "Some of these results are doubtful; see the notes after them.", "structure": {"cell": {"a": 16.443, "b": 7.68, "c": 6.435, "beta": 94.21}, "sites": [["Cs", "4i", 0.1987, 0, 0.8253], ["Mo", "4i", 0.3911, 0, 0.3525], ["Mo", "8j", 0.0531, 0.2394, 0.2702], ["O", "4g", 0, 0.2451, 0], ["O", "4i", 0.0322, 0, 0.2959], ["O", "4i", 0.2997, 0, 0.4605], ["O", "4i", 0.3669, 0, 0.0908], ["O", "4i", 0.4647, 0, 0.6915], ["O", "8j", 0.0731, 0.2643, 0.5913], ["O", "8j", 0.1519, 0.2315, 0.2195]], "relaxed_in": "r²SCAN+U (U = 2.7 eV on Mo)", "starting_structure": "a measured one from the Crystallography Open Database"}, "values": {"sites": {"Cs": {"Vzz_1e21_V_per_m2": 4.84, "asymmetry": 0.35, "isotope": "133Cs", "quadrupole_coupling_size_MHz": 0.401, "highest_NQR_line_MHz": 0.085}, "Mo1": {"Vzz_1e21_V_per_m2": -6.99, "asymmetry": 0.99, "isotope": "95Mo", "quadrupole_coupling_size_MHz": 3.72, "highest_NQR_line_MHz": 0.986}, "Mo2": {"Vzz_1e21_V_per_m2": 9.56, "asymmetry": 0.33, "isotope": "95Mo", "quadrupole_coupling_size_MHz": 5.08, "highest_NQR_line_MHz": 1.49}, "O1": {"Vzz_1e21_V_per_m2": 4.63, "asymmetry": 0.48, "Vzz_axis": "towards a neighbouring Mo", "isotope": "17O", "quadrupole_coupling_size_MHz": 2.87, "highest_NQR_line_MHz": 0.825}, "O2": {"Vzz_1e21_V_per_m2": -5.79, "asymmetry": 0.2, "Vzz_axis": "at 78° to its shortest bond (to Mo)", "isotope": "17O", "quadrupole_coupling_size_MHz": 3.59, "highest_NQR_line_MHz": 1.07}, "O3": {"Vzz_1e21_V_per_m2": 3.34, "asymmetry": 0.21, "Vzz_axis": "along b", "isotope": "17O", "quadrupole_coupling_size_MHz": 2.07, "highest_NQR_line_MHz": 0.615}, "O4": {"Vzz_1e21_V_per_m2": 3.59, "asymmetry": 0.25, "Vzz_axis": "along b", "isotope": "17O", "quadrupole_coupling_size_MHz": 2.22, "highest_NQR_line_MHz": 0.659}, "O5": {"Vzz_1e21_V_per_m2": 5.09, "asymmetry": 0.71, "Vzz_axis": "along b (towards a neighbouring Mo)", "isotope": "17O", "quadrupole_coupling_size_MHz": 3.15, "highest_NQR_line_MHz": 0.875}, "O6": {"Vzz_1e21_V_per_m2": -3.84, "asymmetry": 0.68, "Vzz_axis": "at 83° to its shortest bond (to Mo)", "isotope": "17O", "quadrupole_coupling_size_MHz": 2.38, "highest_NQR_line_MHz": 0.664}, "O7": {"Vzz_1e21_V_per_m2": -2.83, "asymmetry": 0.13, "Vzz_axis": "towards a neighbouring Mo", "isotope": "17O", "quadrupole_coupling_size_MHz": 1.75, "highest_NQR_line_MHz": 0.523}}}, "ground_state": {"method": "r²SCAN+U", "program": "dft", "energy_above_hull_meV_per_atom": 34, "magnetic_order": "antiferromagnetic"}, "notes_on_the_results": {"notes": ["By Löwdin's projections, O1's p orbital along the axis of Vzz holds 1.54 electrons, and the two across it 1.66 each on average; O2's p orbital along the axis of Vzz holds 1.71 electrons, and the two across it 1.55 each on average; O5's p orbital along the axis of Vzz holds 1.59 electrons, and the two across it 1.72 each on average. These counts move charge from anions to cations, so they compare only between sites with like neighbours, and to about 0.03 electron. In our tests an imbalance of under 0.2 electron followed the gradient poorly.", "Where the asymmetry is near 1, Vzz's sign and axis say little.", "The remaining notes are on the crystal's structure and ground state.", "The crystal lies 34 meV per atom above another structure of this formula, one from our own calculations in space group P2_1.", "Where a spin is spread over several atoms, as here, the gap in r²SCAN+U was mostly from a tenth to nearly all of HSE06's in our tests."]}, "run_times": {"this_property": ["r²SCAN+U single point with electric field gradients (26 atoms, 96 k-points, spin-polarised): 85 s on 16 vCPUs (AMD EPYC).", "r²SCAN+U single point (26 atoms, 96 k-points, spin-polarised): 1.9 min on 16 vCPUs (AMD EPYC).", "Together these used 53 vCPU-minutes."]}}